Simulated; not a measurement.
{"formula": "Cs3Rb2UO6", "space_group": "C2/m", "property": "magnetic ordering temperature, exchange couplings and magnons", "method": {"name": "r²SCAN linear response, with a classical Monte Carlo", "program": "The DFT code and UppASD 6.0.2"}, "notes": ["These values belong to the calculated collinear order, which may well not be the real one, and another order would have others.", "The spins are turned slightly, with all the electrons free to relax, and the energy is mapped on E = −Σ J e·e over pairs of unit vectors, so a positive J favours parallel spins.", "The Curie–Weiss temperature is much rougher than an ordering temperature, and can have the wrong sign where couplings compete.", "A coupling's neighbours are the number of such pairs that an atom of its first site has, on average.", "An element's sites are numbered as they come in the structure.", "The values leave out spin–orbit coupling.", "The remaining notes are on the crystal's structure and ground state.", "Without a U, r²SCAN can turn an insulating oxide or halide with moments into a metal.", "r²SCAN can give a metal moments that are too large, or that the real one lacks, and can choose the wrong order."], "caution": "Some of these results are doubtful; see the notes after them.", "structure": {"cell": {"a": 6.865, "b": 11.811, "c": 6.998, "beta": 108.42}, "sites": [["Cs", "2a", 0, 0, 0], ["Cs", "4g", 0, 0.3286, 0], ["Rb", "4h", 0, 0.1658, 0.5], ["U", "2d", 0, 0.5, 0.5], ["O", "4i", 0.3226, 0, 0.693], ["O", "8j", 0.1834, 0.3791, 0.6839]], "relaxed_in": "r²SCAN", "starting_structure": "a calculated one from the Alexandria database"}, "values": {"curie_temperature_K": 16, "mean_field_temperature_K": 112, "curie_weiss_temperature_K": 112, "model_keeps_the_order": true, "magnon_bandwidth_meV": 533, "spin_wave_stiffness_meV_Å2": 112, "exchange_stiffness_pJ_per_m": 0.17, "mean_spins_with_what_they_induce_μB": {"O1": 0.16, "O2": 0.17}, "chief_couplings": [{"pair": "O2–O2", "distance_Å": 2.86, "neighbours": 1, "J_meV": 3.6}, {"pair": "O2–O2", "distance_Å": 2.98, "neighbours": 1, "J_meV": 6.4}, {"pair": "O2–O2", "distance_Å": 4.13, "neighbours": 1, "J_meV": 10.5}, {"pair": "O1–O2", "distance_Å": 2.88, "neighbours": 2, "J_meV": 3.3}, {"pair": "O1–O2", "distance_Å": 2.99, "neighbours": 2, "J_meV": 5.5}, {"pair": "O1–O2", "distance_Å": 4.6, "neighbours": 4, "J_meV": 0.08}, {"pair": "O1–O2", "distance_Å": 6.42, "neighbours": 2, "J_meV": 0.23}, {"pair": "O1–O1", "distance_Å": 4.17, "neighbours": 1, "J_meV": 7.7}]}, "ground_state": {"method": "r²SCAN", "program": "dft", "energy_above_hull_meV_per_atom": 47, "magnetic_order": "ferromagnetic", "kind_of_order_is_decided_in_this_method": false}, "notes_on_the_results": {"notes": ["No d or f shell in it has a moment of over 0.25 μB, so the model takes the atoms with the largest moments for its spins. Such moments needn't act as rigid spins, so its temperatures may be far off.", "An oxide or a halide without a gap is often a false metal, whose couplings can be far from the real crystal's.", "In this calculation it is a metal.", "All of one atom's couplings add up to: O1 +26.5, O2 +30.0 meV. The model fades them out between 12 and 24 Å, and each sum is of the faded ones, though the chief couplings are given whole.", "In the model this order is stable against every small turn, so no spiral, canting or other order lies lower.", "Moments this small change their size as they turn, which the model leaves out, so the temperatures may be wrong by a factor of two or more.", "The magnons are from linear spin-wave theory without anisotropy. Their stiffness is the geometric mean of three principal values that run from 78 to 190 meV Å². The higher magnons would be broadened by the electrons' spin flips. The model holds these small moments at a fixed size, so its magnons may be far off.", "The response is on a k-mesh of 360 points, with a smearing of 0.1 eV. The DFT code warned that this smearing is too wide for a gap on that mesh, so the couplings may be far from those at 0 K.", "A metal's distant couplings converge slowly. In our test on 142 metals of up to 16 atoms, by the force theorem, a k-mesh 1.5 times as fine, with the couplings faded out by 36 Å, changed the mean-field temperature by a median 1%. It changed those stiffnesses and magnon speeds that we would give as values by a median 3%, and one in ten by over 14%, and it reversed the order's stability against small turns in 9 of the metals.", "The remaining notes are on the crystal's structure and ground state.", "The magnetic order is undecided, since a rougher run with opposed spins, which are slight within the atomic spheres, ended near or below parallel spins and wasn't followed up.", "The ground state's Fermi level lies about 0.2 eV below a gap of about 2.2 eV, with 1 hole between them for every 12 atoms.", "Spin–orbit coupling takes the ground state's density of states at the Fermi level from 0.24 to 0.36 per eV per atom."]}, "run_times": {"this_property": ["r²SCAN single point (12 atoms, 63 k-points, spin-polarised, light settings): 29 s on 4 vCPUs (Intel Xeon).", "r²SCAN single point with exchange couplings (12 atoms, 360 k-points, spin-polarised): 8.8 min on 16 vCPUs (Intel Xeon).", "UppASD, classical Heisenberg Monte Carlo temperature scan with the model's ground state and spin waves (6 spins and 3,839 couplings per cell, supercells of some thousands of spins): 5.5 min on 2 vCPUs (AMD EPYC).", "Together these used 2.6 vCPU-hours."]}}